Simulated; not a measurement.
{"formula": "C20H10O4", "space_group": "P-1", "property": "Bader charges", "method": {"name": "r²SCAN+rVV10, with Bader's analysis of the density", "program": "our DFT code", "known_error": "In our tests on over 100 crystals, our DFT code's and VASP's mean charges of an element differed by 0.01 e in the median, and by about 0.3 e at most, in perchlorates, where our DFT code's match a calculation with all the electrons."}, "notes": ["Sites are numbered by element in the order of the structure's list, and are given only where an element's atoms differ by 0.05 e or more.", "A Bader charge is not an oxidation state: in a salt it's usually smaller, and in an alloy it also counts how the atoms share the space.", "Our own script averages the atoms' charges, and gives any maximum of the density on a bond between two like atoms of a non-metal or metalloid to those atoms."], "caution": "The crystal's structure or ground state is in some doubt; see the notes after the results.", "values": {"mean_charges_e": {"C": 0.18, "H": 0.09, "O": -1.11}, "charges_of_unlike_sites_e": {"C1": 0.48, "C2": -0.01, "C3": 0.02, "C4": 0.01, "C5": 0.01, "C6": 1.04, "C7": -0.01, "C8": -0.04, "C9": -0.04, "C10": 0.34, "C11": -0.02, "C12": -0.01, "C13": 0.34, "C14": -0.05, "C15": -0.04, "C16": 1.03, "C17": -0.01, "C18": 0.01, "C19": 0.48, "C20": 0.02, "O1": -1.18, "O2": -1.05, "O3": -1.18, "O4": -1.04}, "mean_basin_volumes_Å3": {"C": 9.8, "H": 6.5, "O": 16.7}}, "structure": {"cell": {"a": 7.792, "b": 8.319, "c": 11.519, "alpha": 79.31, "beta": 79.3, "gamma": 69.03}, "sites": [["C", "2i", 0.0287, 0.2346, 0.3153], ["C", "2i", 0.0684, 0.7838, 0.439], ["C", "2i", 0.0949, 0.2496, 0.5102], ["C", "2i", 0.1353, 0.7975, 0.6361], ["C", "2i", 0.1423, 0.2479, 0.3884], ["C", "2i", 0.1635, 0.5192, 0.1295], ["C", "2i", 0.1782, 0.8094, 0.5124], ["C", "2i", 0.1957, 0.5378, -0.0006], ["C", "2i", 0.2076, 0.3074, 0.5689], ["C", "2i", 0.2481, 0.3338, 0.19], ["C", "2i", 0.2549, 0.97, 0.9815], ["C", "2i", 0.2925, 0.9903, 0.8573], ["C", "2i", 0.302, 0.2875, 0.317], ["C", "2i", 0.3338, 0.3788, 0.5061], ["C", "2i", 0.329, 0.418, 0.9368], ["C", "2i", 0.3674, 0.4016, 0.3759], ["C", "2i", 0.3752, 0.8439, 0.055], ["C", "2i", 0.4154, 0.2339, 0.119], ["C", "2i", 0.463, 0.8828, 0.8078], ["C", "2i", 0.4562, 0.2644, 0.9965], ["H", "2i", 0.1131, 0.7824, 0.3443], ["H", "2i", 0.1105, 0.6579, 0.954], ["H", "2i", 0.1245, 0.0537, 0.0222], ["H", "2i", 0.1789, 0.3059, 0.6647], ["H", "2i", 0.2271, 0.8101, 0.6911], ["H", "2i", 0.1915, 0.0848, 0.8041], ["H", "2i", 0.3045, 0.8354, 0.4721], ["H", "2i", 0.3353, 0.8264, 0.1506], ["H", "2i", 0.3512, 0.4422, 0.8403], ["H", "2i", 0.4053, 0.4332, 0.552], ["O", "2i", 0.0667, 0.6373, 0.1865], ["O", "2i", 0.0916, 0.2626, 0.1976], ["O", "2i", 0.4505, 0.4957, 0.3172], ["O", "2i", 0.4738, 0.1265, 0.3101]], "relaxed_in": "r²SCAN+rVV10", "starting_structure": "a measured one from the Crystallography Open Database"}, "ground_state": {"method": "r²SCAN+rVV10", "program": "our DFT code", "energy_above_hull_meV_per_atom": 311, "magnetic_order": "none"}, "notes_on_the_results": {"notes": ["The basins leave out 4% of the cell, where the density is under 0.001 electrons per bohr³.", "The remaining notes are on the crystal's structure and ground state.", "In our tests on crystals of molecules, so narrow a gap in r²SCAN+rVV10 was typically 25 to 40% narrower than HSE06's, which may itself be too narrow."]}, "run_times": {"this_property": ["Our DFT code, r²SCAN+rVV10 single point with Bader charges (68 atoms, 60 k-points): 30 s on 16 vCPUs (AMD EPYC)."]}}